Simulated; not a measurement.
{"formula": "RbCdZrF7", "space_group": "Cmcm", "property": "dielectric response", "method": {"name": "r²SCAN perturbation theory, at 0 K", "program": "dft"}, "notes": ["The indices and the reflectance, at normal incidence, hold well below the gap and above the vibrations, and the polarisability is by Clausius and Mossotti's relation. A single permittivity is a mean over directions, and the single index and the reflectance follow from the mean electronic permittivity. The principal indices are listed lowest first, and the birefringence is their spread.", "Tensors have x along a and y in the plane of a and b, and a Born tensor is that of the atom at its site's listed position, with a row for each direction of the field. An element's sites are numbered in the structure's order.", "The listed frequencies are harmonic, at Γ and transverse, with each degenerate set given once, and a negative one is imaginary. Stability away from Γ wasn't calculated.", "The remaining notes are on the crystal's structure and ground state.", "The gap of a halide in r²SCAN is typically 25 to 35% too narrow, by our tests."], "values": {"static_permittivity": null, "electronic_permittivity": 2.25, "ionic_permittivity": null, "refractive_index": 1.5, "principal_refractive_indices": [1.493, 1.497, 1.513], "birefringence": 0.021, "reflectance_below_the_gap": 0.04, "electronic_polarisability_Å3_per_formula_unit": 11.3, "static_permittivity_tensor": null, "electronic_permittivity_tensor": [[2.29, 0, 0], [0, 2.24, 0], [0, 0, 2.23]], "born_charges_e": [{"site": "Rb", "mean": 1.25, "tensor": [[1.1, 0, 0], [0, 1.31, -0.03], [0, -0.04, 1.34]]}, {"site": "Cd", "mean": 2.49, "tensor": [[2.7, 0, 0], [0, 2.32, 0], [0, 0, 2.45]]}, {"site": "Zr", "mean": 4.59, "tensor": [[4.75, 0, 0], [0, 4.48, 0], [0, 0, 4.54]]}, {"site": "F1", "mean": -1.23, "tensor": [[-0.69, 0, 0], [0, -2.38, 0], [0, 0, -0.62]]}, {"site": "F2", "mean": -1.24, "tensor": [[-0.69, 0, 0], [0, -0.68, -0.03], [0, -0.06, -2.35]]}, {"site": "F3", "mean": -1.15, "tensor": [[-1.4, -0.38, 0], [-0.39, -1.28, 0], [0, 0, -0.76]]}, {"site": "F4", "mean": -1.17, "tensor": [[-1.83, -0.13, 0], [-0.05, -0.91, 0], [0, 0, -0.75]]}], "infrared_active_frequencies_cm-1": [5, 50, 54, 74, 76, 84, 96, 120, 143, 148, 166, 189, 202, 223, 252, 300, 329, 338, 380, 383, 413, 418, 437, 494, 541, 579], "permittivity_that_each_adds": null, "other_optical_frequencies_cm-1": [-43, 43, 45, 46, 60, 79, 94, 98, 104, 109, 124, 127, 153, 159, 192, 195, 199, 229, 233, 293, 302, 328, 338, 379, 383, 411, 416, 450, 475, 509, 588], "highest_polar_longitudinal_frequency_cm-1": 601}, "structure": {"cell": {"a": 6.825, "b": 11.088, "c": 8.524}, "sites": [["Rb", "4a", 0, 0, 0], ["Cd", "4c", 0, 0.3082, 0.25], ["Zr", "4c", 0, 0.6939, 0.25], ["F", "4c", 0, 0.51, 0.25], ["F", "8f", 0, 0.2948, 0.5132], ["F", "8g", 0.1775, 0.8498, 0.25], ["F", "8g", 0.2047, 0.1419, 0.25]], "relaxed_in": "r²SCAN", "starting_structure": "a calculated one from the Materials Project"}, "ground_state": {"method": "r²SCAN", "program": "dft", "energy_above_hull_meV_per_atom": 2, "magnetic_order": "none"}, "notes_on_the_results": {"notes": ["The static permittivity is too unsure to count as a result. A vibration at Γ is imaginary, at 43i cm⁻¹, so in r²SCAN the crystal would distort, unless zero-point motion or heat holds it. The ions' response holds only at a minimum. Moving the atoms along the vibration at 43i cm⁻¹ would lower the space group to C2/m. As calculated, the static permittivity would be 10.5 along a, 7.35 along b and 34.8 along c, with a mean of 17.6.", "The lowest optical vibration's kinetic energy is 99% F, and the highest one's 100% F.", "By site, the lowest vibration's kinetic energy is 63% F1 and 30% F2.", "The structure's symmetry forbids piezoelectricity."], "on_the_method": {"known_error": "In our tests against measurements, in r²SCAN, electronic permittivities under 5, in transition metals' compounds, were typically 10% off (4 crystals)."}}, "run_times": {"this_property": ["r²SCAN DFPT Γ-point phonons, permittivity and Born charges with their ground state (20 atoms, 36 k-points, further k-points of its own for the field's response): 31 s on 16 vCPUs (AMD EPYC)."]}}